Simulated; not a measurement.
{"formula": "RbH2SBr", "space_group": "Pmma", "property": "orbital make-up of the electronic states", "method": {"name": "r²SCAN+rVV10, with Löwdin's projections of the states", "program": "our DFT code", "known_error": "In our tests on 61 crystals, our DFT code and VASP agreed within 0.05 eV on a centre and 1 point on a share nine times in ten, but another choice of orbitals often changes a share by 10 to 60% of itself, and typically moves a centre by 0.1 eV, or by 0.3 for an early metal's d and 0.7 for a metal's p."}, "notes": ["Our DFT code projects the states on free atoms' orbitals, made orthogonal by Löwdin's method, and our own script averages over energy, so counts and shares are approximate.", "A shell's centre is the mean energy of the middle 80% of its filled states, over all its element's atoms, and its marks are the means around their 10% and 90% points. Its count includes its share of the bonds, so a formally empty shell has one too.", "Energies are from the valence-band top, and states are counted down to −12 eV, or −17 for Rb 4p, S 3p and Br 4p. A shell may have gaps between its marks, so its centre is a mean and needn't be a level. Weight in a distant band can pull a mark far out, and the centre too.", "The shares of the highest filled and the lowest empty state are means over any states that are degenerate with them. Those within 0.3 eV can differ, since a flatter band nearby can outweigh that state.", "These states are calculated without spin–orbit coupling, which would split Br 4p and Rb 4p.", "The remaining notes are on the crystal's structure and ground state.", "The gap in r²SCAN+rVV10 is typically 20 to 30% too narrow, by our tests."], "caution": "Some of these results are doubtful; see the notes after them.", "values": {"filled_shells": {"Rb 4p": {"electrons_per_atom": 6.0, "centre_eV": -9.13, "lower_mark_eV": -9.2, "upper_mark_eV": -9.0}, "H 1s": {"electrons_per_atom": 0.6, "centre_eV": -4.75, "lower_mark_eV": -5.2, "upper_mark_eV": -3.3}, "S 3p": {"electrons_per_atom": 4.5, "centre_eV": null, "lower_mark_eV": null, "upper_mark_eV": -0.3}, "Br 4p": {"electrons_per_atom": 5.7, "centre_eV": -0.5, "lower_mark_eV": -1.1, "upper_mark_eV": -0.2}}, "shares_within_0.3_eV_of_the_valence_band_top_percent": {"Br 4p": 77, "S 3p": 21, "the rest": 2}, "shares_within_0.3_eV_of_the_conduction_band_bottom_percent": {"H 1s": 5, "S 3p": 2, "Br 4p": 1, "the rest": 92}, "shares_of_the_highest_filled_state_percent": {"Br 4p": 84, "S 3p": 15, "the rest": 1}, "shares_of_the_lowest_empty_state_percent": {"H 1s": 5, "S 3p": 1, "the rest": 94}}, "structure": {"cell": {"a": 9.423, "b": 4.913, "c": 5.766}, "sites": [["Rb", "2a", 0, 0, 0], ["H", "4k", 0.25, 0.2008, 0.3922], ["S", "2e", 0.25, 0, 0.5543], ["Br", "2f", 0.25, 0.5, 0.0406]], "relaxed_in": "r²SCAN+rVV10", "starting_structure": "a calculated one, made by putting other elements into a structure from the Materials Project or the Crystallography Open Database and relaxing it with the learned potential PET-OMat"}, "ground_state": {"method": "r²SCAN+rVV10", "program": "our DFT code", "energy_above_hull_meV_per_atom": 33, "magnetic_order": "none"}, "notes_on_the_results": {"notes": ["Part of S 3p lies far down, among the s bands, which pull its lower mark down to −5.1 eV, and can pull its centre too, which comes out at −2.34 eV, so neither is given as a value.", "The highest energy at which Rb 4p holds most of the states is −8.96 eV, and the next band begins 3.60 eV above that.", "The rest of the states lies in shells that aren't named, such as most elements' outer s, or in no orbital, as between the atoms. At the conduction-band bottom it is so large that the named shells are a poor description. Most metals' empty p shells aren't projected on, so their neighbours' counts and shares take in part of that weight.", "The remaining notes are on the crystal's structure and ground state.", "The crystal's relaxation moved far from the starting structure."]}, "run_times": {"this_property": ["Our DFT code, r²SCAN+rVV10 single point with density of states (10 atoms, 75 k-points, 660-point k-mesh for the density of states): 14 s on 16 vCPUs (Intel Xeon)."]}}